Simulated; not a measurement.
{"formula": "Ba3Pt2Ag3", "space_group": "Cmcm", "property": "plasma frequency and Fermi velocity", "method": {"name": "r²SCAN", "program": "The DFT code and BoltzTraP2 26.3.1", "known_error": "In our tests on 28 metals, its plasma frequencies missed the measured ones by 13% in the median and were mostly too high, most of all in the magnets Fe and FeSn, at 1.7 and 2.6 times the measured."}, "notes": ["BoltzTraP2 interpolated the bands from 1455 irreducible k-points. The sums over the Fermi surface are at 300 K, without spin–orbit coupling. The plasma frequency is Drude's, unscreened. All electrons are taken to have one mean free path λ, which isn't calculated. Correlations that make electrons heavier are left out."], "values": {"plasma_frequency_eV": 2.23, "rms_fermi_velocity_1e5_m_per_s": 4.51, "resistivity_times_mean_free_path_1e-16_ohm_m2": 47.3, "lowest_plasma_frequency_eV": 1.86, "highest_plasma_frequency_eV": 2.6, "resistivity_times_mean_free_path_along_best_axis_1e-16_ohm_m2": 34.3, "resistivity_times_mean_free_path_along_worst_axis_1e-16_ohm_m2": 65.1}, "structure": {"cell": {"a": 4.628, "b": 11.869, "c": 17.187}, "sites": [["Ba", "4c", 0, 0.0927, 0.25], ["Ba", "8f", 0, 0.3642, 0.0865], ["Pt", "8f", 0, 0.3372, 0.6181], ["Ag", "4c", 0, 0.7995, 0.25], ["Ag", "8f", 0, 0.0807, 0.056]], "relaxed_in": "r²SCAN", "starting_structure": "a calculated one from the Alexandria database"}, "ground_state": {"method": "r²SCAN", "program": "dft", "energy_above_hull_meV_per_atom": 52, "magnetic_order": "none"}, "notes_on_the_results": {"notes": ["The plasma frequency is 2.60 eV along a, 2.18 along c and 1.86 along b, with a root mean square of 2.23. On their own k-mesh, these sums have 0.28 states per eV and atom at the Fermi level.", "The resistivity times λ is 34.3 × 10⁻¹⁶ Ω m² along a, 52.9 along c and 65.1 along b, with a harmonic mean of 47.3."]}, "run_times": {"this_property": ["r²SCAN single point with band energies, 11 runs (16 atoms, 120 k-points): from 32 s (bands at 42 k-points) to 1.8 min (bands at 320 k-points) on 16 vCPUs (Intel Xeon), summing to 15 min.", "BoltzTraP2, band interpolation and Boltzmann transport, 5 runs (16 atoms, 6 bands): from 2 s (42 irreducible k-points) to 10 s (1,455 irreducible k-points) on 4 vCPUs (AMD EPYC), summing to 22 s.", "Together these used 3.9 vCPU-hours."]}}